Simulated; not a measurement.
{"formula": "Cd2B2O5", "space_group": "P-1", "property": "point defect", "of": {"defect": "interstitial H"}, "method": {"name": "r²SCAN supercell at one k-point, searched from several starting structures in PBEsol, corrected for its size, and set against HSE06's band edges", "program": "VASP 6.6.1, with our DFT code for the band edges and the permittivity, and pydefect 0.10.1 for the correction", "known_error": "Hydrogen's levels were 0.07 eV from measured ones on average in eight semiconductors, though in wide gaps it came out deep where a shallow state is also seen; formation energies were 0.5 eV off for Schottky and Frenkel pairs, nearly all in halides, and a like calculation of neutral oxygen vacancies was 0.8 eV off."}, "notes": ["Charges from +1 to −1 were calculated, in a supercell of 90 atoms whose images lie 9.5 Å apart. There, at one mean-value k-point, away from Γ, VASP relaxed ten defect structures with PBEsol, and then, with r²SCAN, the best at each charge that the defect held. A relaxation stops, often at its first step in the second functional, once it is predicted to gain under 4 meV more in the first or 8 meV in the second, and that gain is counted. One that runs out of steps may have up to 50 meV left. The size correction (after Kumagai and Oba) uses a static permittivity of 7.3 to 11.0 by axis.", "Only its likeliest places were calculated, so a lower one may have been missed. Only the nearest neighbours are listed, so longer bonds may be left out. HSE06 often makes so wide a gap too narrow, by a few tenths of an eV or, in the widest, by over 2 eV, so levels may lie further from one edge or both than is given, and one just inside the true gap may be missed. The edges' error also passes into the formation energies of charged states, and of those with a shallow or localised carrier.", "The remaining notes are on the crystal's structure and ground state.", "The gap in r²SCAN is typically 20 to 30% too narrow, by our tests."], "values": {"host_band_gap_eV": 4.36, "stable_charges": [1, -1], "transition_levels": [{"charges": "+1/-1", "above_valence_band_eV": 3.78, "below_conduction_band_eV": 0.58}], "formation_energy_with_fermi_level_at_valence_band_top_eV": {"+1": -1.82, "-1": 5.73}, "formation_energy_with_fermi_level_in_mid_gap_eV": 0.36, "growth_for_these_energies": {"favours_the_defect": "most", "chemical_potentials_from_elements_at_0_K_eV": {"H": -0.71}, "in_equilibrium_with": ["H₂ gas at 1000 K and 1 bar"]}}, "structure": {"cell": {"a": 3.45, "b": 6.372, "c": 9.965, "alpha": 105.72, "beta": 90.78, "gamma": 91.82}, "sites": [["Cd", "2i", 0.2257, 0.3473, 0.0924], ["Cd", "2i", 0.2495, 0.7764, 0.6255], ["B", "2i", 0.3227, 0.8745, 0.1813], ["B", "2i", 0.3284, 0.3274, 0.656], ["O", "2i", 0.2007, 0.0802, 0.1981], ["O", "2i", 0.2569, 0.2922, 0.5177], ["O", "2i", 0.2713, 0.705, 0.0645], ["O", "2i", 0.2737, 0.524, 0.7495], ["O", "2i", 0.4767, 0.1527, 0.6999]], "relaxed_in": "r²SCAN", "starting_structure": "a measured one from the Crystallography Open Database"}, "ground_state": {"method": "r²SCAN", "program": "our DFT code", "energy_above_hull_meV_per_atom": 0, "magnetic_order": "none"}, "notes_on_the_results": {"notes": ["Aligned by the mean electrostatic potential, HSE06's valence-band top lies 0.82 eV below r²SCAN's, and its conduction-band bottom 0.38 eV above r²SCAN's, whose gap is 3.16 eV with the supercell's settings. Unless it is said below, a deep level stays put while those edges move, so its depth changes by that edge's shift.", "The level (+1/−1) takes more than one electron at once (negative U), and there the charge 0 lies 0.50 eV higher by a hydrogen-like estimate.", "At a charge of +1, it has 1 O at 1.00 Å. At a charge of −1, it has 1 B at 1.26 Å.", "H₂ is taken as no richer than at 1000 K and 1 bar, and all else is at 0 K. Steam and hydrogen's other gaseous compounds are counted only as solids at 0 K, so in a crystal that hydrogen reduces easily the true formation energy is higher. With the Fermi level less than 1.82 eV above the valence-band top its energy is below zero, so it would form until it had pushed the Fermi level back."]}, "run_times": {"this_property": ["Our DFT code, r²SCAN single point (18 atoms, 48 k-points): 14 s on 4 vCPUs (Intel Xeon 6975P-C).", "Our DFT code, HSE06 single point with band energies (18 atoms, 30 k-points, bands at 1 k-point): 91 s on 16 vCPUs (Intel Xeon).", "Our DFT code, r²SCAN single point with band energies (18 atoms, 96 k-points, bands at 4 k-points): 32 s on 4 vCPUs (Intel Xeon 6975P-C).", "Our DFT code, r²SCAN DFPT Γ-point phonons, permittivity and Born charges with their ground state (18 atoms, 48 k-points, further k-points of its own for the field's response): 6 s on one H100 GPU.", "pydefect, finite-size charge corrections, 14 runs: 2 to 6 s each on 4 vCPUs (AMD EPYC), summing to 42 s.", "Its runs, timed or not, include those on the perfect crystal, and any on an element, but not those behind its hull of competing phases."]}}